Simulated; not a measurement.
{"formula": "PbSn(AsO4)2", "space_group": "C2/m", "property": "Mössbauer parameters", "of": {"nucleus": "119Sn"}, "method": {"name": "r²SCAN", "program": "dft", "known_error": "In our tests its isomer shifts missed 27 measured ones by 0.12 mm/s on average, and its splittings were typically a quarter off, and too large for tin(II)."}, "notes": ["The parameters are for atoms at rest. Velocities are for the γ ray of 23.87 keV. The splitting has the sign of eQVzz, for the excited level's tabulated quadrupole moment Q of −132 mb (Stone, IAEA, INDC(NDS)-0833, 2021).", "The isomer shift is against CaSnO₃ or SnO₂, from the density at the nucleus by a straight line that is fitted to the measured shifts of 27 sites. How well it ranks similar crystals hasn't been tested.", "Spin–orbit coupling is left out, which can move the gradients at and beside Pb and Sn. In our tests it moved some heavy elements' by next to nothing, and Bi's in Bi₂Se₃ by over half.", "The remaining notes are on the crystal's structure and ground state.", "The gap in r²SCAN is typically 20 to 30% too narrow, by our tests.", "With spin–orbit coupling a gap in r²SCAN is usually too narrow, so it needn't be nearer the real one than the gap without."], "values": {"sites": {"Sn": {"isomer_shift_mm_per_s": -0.05, "quadrupole_splitting_mm_per_s": 0.51, "Vzz_1e21_V_per_m2": -6.13, "asymmetry": 0.09, "Vzz_axis": "towards a neighbouring O"}}}, "structure": {"cell": {"a": 8.224, "b": 5.535, "c": 7.641, "beta": 93.08}, "sites": [["Pb", "2a", 0, 0, 0], ["Sn", "2c", 0, 0, 0.5], ["As", "4i", 0.3691, 0, 0.7176], ["O", "4i", 0.244, 0, 0.5359], ["O", "4i", 0.2976, 0, 0.9158], ["O", "8j", 0.0109, 0.2487, 0.2985]], "relaxed_in": "r²SCAN", "starting_structure": "a calculated one, made by putting other elements into a structure from the Materials Project or the Crystallography Open Database and relaxing it with the learned potential PET-OMat"}, "ground_state": {"method": "r²SCAN", "program": "dft", "energy_above_hull_meV_per_atom": 9, "magnetic_order": "none"}, "notes_on_the_results": {"notes": ["By Löwdin's projections, Sn's valence shell holds 0.79 s and 1.40 p electrons, of which the p orbital along the axis of Vzz holds 0.47 electrons, and the two across it 0.47 each on average. These counts move charge from anions to cations, so they compare only between sites with like neighbours, and to about 0.03 electron. In our tests an imbalance of under 0.2 electron followed the gradient poorly. In a few test crystals an s electron was worth about +3.6 mm/s of shift, and a p electron −0.4."]}, "run_times": {"this_property": ["r²SCAN single point with electric field gradients (12 atoms, 240 k-points): 18 s on 4 vCPUs (Intel Xeon).", "r²SCAN single point (12 atoms, 240 k-points): 26 s on 4 vCPUs (Intel Xeon).", "Together these used 2.9 vCPU-minutes."]}}